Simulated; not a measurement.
{"formula": "Ni7(TeO3)6Cl2", "space_group": "R-3", "property": "effective masses", "method": {"name": "r²SCAN+U without spin–orbit coupling or phonons, as the bare bands' conductivity masses, averaged over each edge's carriers at 300 K", "program": "The DFT code and BoltzTraP2 26.3.1"}, "notes": ["A carrier's mass is the harmonic mean over directions.", "The distance to the next band is the least at one k-point, among the states within 0.1 eV of the edge.", "Spin–orbit coupling on its heavy atoms can change the masses markedly.", "The moments are held in their order, which a real crystal may have lost at 300 K. Another order, even of nearly the same energy, can halve or double a heavy mass.", "These masses can depend strongly on the U, and with the same U two codes differed by a quarter in one of our tests. Real carriers in such a crystal may hop as small polarons, which are left out.", "The remaining notes are on the crystal's structure and ground state.", "In our tests on oxides of divalent Mn or Ni, the gap in r²SCAN with a U was mostly too narrow, by up to 1.8 eV.", "r²SCAN+U can choose the wrong magnetic order, or give one to a crystal that really has none."], "caution": "Some of these results are doubtful; see the notes after them.", "structure": {"cell": {"a": 11.199, "c": 13.491}, "sites": [["Ni", "3a", 0, 0, 0], ["Ni", "18f", 0.0572, 0.1919, 0.8238], ["Te", "18f", 0.0256, 0.5651, 0.269], ["Cl", "6c", 0, 0, 0.2932], ["O", "18f", 0.0094, 0.5693, 0.408], ["O", "18f", 0.0198, 0.6139, 0.9139], ["O", "18f", 0.0488, 0.164, 0.0955]], "relaxed_in": "r²SCAN+U (U = 2.4 eV on Ni)", "starting_structure": "a measured one from the Crystallography Open Database"}, "values": {"electron_mass_mₑ": 6.2, "electron_masses_by_direction_mₑ": {"in the ab plane": 5.5, "along c": 8.7}, "electron_density_of_states_mass_mₑ": 8.2, "effective_density_of_conduction_states_at_300_K_per_cm3": 5.8e+20, "distance_to_the_next_conduction_band_of_its_spin_eV": 0.0, "hole_mass_mₑ": 4.4, "hole_masses_by_direction_mₑ": {"in the ab plane": 4.8, "along c": 3.9}, "hole_density_of_states_mass_mₑ": 3.4, "effective_density_of_valence_states_at_300_K_per_cm3": 1.6e+20, "distance_to_the_next_valence_band_of_its_spin_eV": 0.05}, "ground_state": {"method": "r²SCAN+U", "program": "dft", "energy_above_hull_meV_per_atom": 0, "magnetic_order": "antiferromagnetic"}, "notes_on_the_results": {"notes": ["The magnetic cell is twice as large as the crystal's primitive cell. That folds the bands, so the next band can be the same one, brought from another wavevector."], "on_the_method": {"known_error": "We have no test on magnets or on bands as narrow as its electrons' and holes', whose masses depend strongly on the functional and the U, and whose real carriers often hop as small polarons."}}, "run_times": {"this_property": ["r²SCAN+U single point with band energies, 9 runs (66 atoms, 50 k-points, spin-polarised): from 57 s (bands at 14 k-points) to 6.5 min (bands at 108 k-points) on 16 vCPUs, summing to 39 min.", "BoltzTraP2, band interpolation and Boltzmann transport (66 atoms, 40 bands, 137 irreducible k-points): 6 s on 4 vCPUs (Intel Xeon).", "Together these used 10 vCPU-hours."]}}